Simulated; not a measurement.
{"formula": "BaAg2Se2", "space_group": "I4_1/amd", "property": "relaxed structure and formation energy", "method": {"name": "r²SCAN+rVV10", "program": "dft"}, "notes": ["A learned potential took the relaxation's first steps, and DFT finished it. No distortion of lower symmetry was looked for, except any that an order of spins or orbitals brings, so the crystal may be unstable against one.", "The hull is built from a list of measured and predicted phases of these elements, in the same method. Most of those were relaxed by a learned potential and then loosely by DFT, which in a few left the potential's cell as it was.", "In our tests the cohesive energies of 22 transition metals missed by 0.4 eV per atom on average, and a compound carries its elements' errors in proportion.", "The formation energy is relative to fcc Ag, bcc Ba and trigonal Se.", "r²SCAN+rVV10 puts Cu's and Ag's filled d levels too high, so such a compound's gap is typically 0.6 to 1.1 eV too narrow, and can close."], "values": {"formation_energy_eV_per_atom": -0.987, "energy_above_hull_meV_per_atom": 60, "cohesive_energy_eV_per_atom": 3.78, "band_gap_eV": 2.23, "gap_is_direct": false, "least_direct_gap_eV": 2.25, "density_g_per_cm3": 5.89, "volume_Å3_per_atom": 28.82, "magnetic_order": "none", "dimensions_of_bonding": 3, "is_polar": false, "nearest_neighbours_Å": {"Ag–Se": 2.49, "Ba–Se": 3.22}, "neighbours": {"Ag": "2 Se at 2.49 Å (180° apart)", "Ba": "6 Se (2 at 3.22 and 4 at 3.26 Å) [BaSe₆ octahedron, angles 87 to 93°]", "Se": "2 Ag at 2.49 Å (82° apart) and 3 Ba (1 at 3.22 and 2 at 3.26 Å)"}, "shortest_distances_of_other_pairs_Å": {"Ag–Ag": 3.25}, "lowest_mixture_of_other_formulas": [{"formula": "BaAg8Se5", "space_group": "P2_1/m", "share_of_atoms": 0.7, "formation_energy_eV_per_atom": -0.454, "structure_is_by_analogy": true}, {"formula": "BaSe", "space_group": "Fm-3m", "share_of_atoms": 0.3, "formation_energy_eV_per_atom": -2.395, "structure_is_from": "the Materials Project"}], "energy_above_that_mixture_meV_per_atom": 50}, "structure": {"origin_choice": 2, "cell": {"a": 6.506, "c": 13.618}, "sites": [["Ag", "8c", 0, 0, 0], ["Ba", "4b", 0, 0.25, 0.375], ["Se", "8e", 0, 0.25, 0.1384]], "relaxed_in": "r²SCAN+rVV10", "before_relaxation": {"source": "a calculated one, made by putting other elements into a structure from the Materials Project or the Crystallography Open Database and relaxing it with the learned potential PET-OMat", "space_group": "I4_1/amd", "origin_choice": 2, "cell": {"a": 6.683, "c": 13.751}, "sites": [["Ag", "8c", 0, 0, 0], ["Ba", "4b", 0, 0.25, 0.375], ["Se", "8e", 0, 0.25, 0.1355]]}}, "notes_on_the_results": {"notes": ["Through its 6 Se, Ba shares edges with 4 Ba, and corners with 4 Ba (Ba–Se–Ba 174°). That count leaves out Ag.", "The crystal lies 60 meV per atom above another structure of this formula, one built by analogy with a form of BaAg₂Te₂, in space group Pnma. That structure has a formation energy of −1.047 eV per atom and 25.5 Å³ per atom, and is listed with 20 atoms in its primitive cell. On its own mesh of k-points, that structure's gap is 0.7 eV in r²SCAN+rVV10 (a full calculation, which looks between those k-points, may find it up to 1 eV narrower, or closed).", "No moments survive from a start with parallel spins.", "The band gap is indirect, from the zone-boundary point k = (0, 0, 1) to Γ. The least direct gap lies at Γ. Here k is in the reciprocal axes of the conventional cell."], "on_the_method": {"known_error": "On compounds with a large volume per atom in our tests, it missed measured formation enthalpies by 0.06 eV per atom and volumes by 1.7% on average. Its competing phases and elements may have used any of our builds. Put on one zero, their energies agreed within 0.13 meV per atom in nine of ten, but about one magnetic run in fifty ended in another state."}}, "run_times": {"relaxation_and_ground_state": ["r²SCAN+rVV10 single point, 2 runs (10 atoms): 11 s (32 k-points, spin-polarised) and 24 s (147 k-points) on 4 vCPUs (Intel Xeon).", "r²SCAN+rVV10 relaxation (10 atoms, 32 k-points, 5 steps): 19 s on 4 vCPUs (Intel Xeon Platinum 8175M).", "r²SCAN+rVV10 single point with band energies, 2 runs (10 atoms, 32 k-points): 9 s (bands at 6 k-points) and 27 s (bands at 39 k-points) on 4 vCPUs (Intel Xeon).", "Together these used 6.0 vCPU-minutes."]}}